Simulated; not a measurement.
{"formula": "C14H14Cl2N2O4Zn", "space_group": "C2/c", "property": "orbital make-up of the electronic states", "method": {"name": "r²SCAN+rVV10, with Löwdin's projections of the states", "program": "our DFT code", "known_error": "In our tests on 61 crystals, our DFT code and VASP agreed within 0.05 eV on a centre and 1 point on a share nine times in ten, but another choice of orbitals often changes a share by 10 to 60% of itself, and typically moves a centre by 0.1 eV, or by 0.3 for an early metal's d and 0.7 for a metal's p."}, "notes": ["Our DFT code projects the states on free atoms' orbitals, made orthogonal by Löwdin's method, and our own script averages over energy, so counts and shares are approximate.", "A shell's centre is the mean energy of the middle 80% of its filled states, over all its element's atoms, and its marks are the means around their 10% and 90% points. Its count includes its share of the bonds, so a formally empty shell has one too.", "In our tests against measurement (in arXiv:1505.05245 and arXiv:2007.11150), r²SCAN put the d states of Zn and Cd 1.6 to 3.2 eV too high.", "Energies are from the valence-band top, and states are counted down to −12 eV, or −17 for Zn 3d. A shell may have gaps between its marks, so its centre is a mean and needn't be a level. Weight in a distant band can pull a mark far out, and the centre too.", "The shares of the highest filled and the lowest empty state are means over any states that are degenerate with them. Those within 0.3 eV can differ, since a flatter band nearby can outweigh that state.", "The rest of the states lies in shells that aren't named, such as most elements' outer s, or in no orbital, as between the atoms. Most metals' empty p shells aren't projected on, so their neighbours' counts and shares take in part of that weight.", "The remaining notes are on the crystal's structure and ground state.", "In a crystal of molecules, the gap in r²SCAN+rVV10 was typically 35 to 45% narrower than by G₀W₀ in our tests."], "caution": "Some of these results are doubtful; see the notes after them.", "values": {"filled_shells": {"N 2p": {"electrons_per_atom": 4.1, "centre_eV": -6.18, "lower_mark_eV": -9.1, "upper_mark_eV": -1.9}, "H 1s": {"electrons_per_atom": 0.6, "centre_eV": -6.2, "lower_mark_eV": -10.0, "upper_mark_eV": -3.0}, "Zn 3d": {"electrons_per_atom": 10.0, "centre_eV": -5.58, "lower_mark_eV": -6.3, "upper_mark_eV": -3.9}, "C 2p": {"electrons_per_atom": 2.7, "centre_eV": -4.68, "lower_mark_eV": -9.4, "upper_mark_eV": -0.7}, "O 2p": {"electrons_per_atom": 4.7, "centre_eV": -3.8, "lower_mark_eV": -8.4, "upper_mark_eV": -1.0}, "Cl 3p": {"electrons_per_atom": 5.7, "centre_eV": -1.92, "lower_mark_eV": -4.0, "upper_mark_eV": -1.3}}, "shares_within_0.3_eV_of_the_valence_band_top_percent": {"C 2p": 74, "N 2p": 13, "O 2p": 7, "Cl 3p": 2, "Zn 3d": 1, "the rest": 3}, "shares_within_0.3_eV_of_the_conduction_band_bottom_percent": {"C 2p": 75, "O 2p": 16, "N 2p": 1, "H 1s": 1, "the rest": 7}, "shares_of_the_highest_filled_state_percent": {"C 2p": 72, "N 2p": 16, "O 2p": 7, "Zn 3d": 1, "the rest": 2}, "shares_of_the_lowest_empty_state_percent": {"C 2p": 75, "O 2p": 16, "N 2p": 1, "the rest": 8}}, "structure": {"cell": {"a": 30.476, "b": 4.667, "c": 11.316, "beta": 97.67}, "sites": [["N", "8f", 0.0492, 0.1904, 0.3452], ["H", "8f", 0.0376, 0.2618, 0.4209], ["H", "8f", 0.0546, 0.3652, 0.2947], ["H", "8f", 0.0633, 0.1831, 0.0213], ["H", "8f", 0.1204, 0.1878, 0.2306], ["H", "8f", 0.1301, 0.4921, 0.0688], ["H", "8f", 0.1867, 0.1201, 0.7781], ["H", "8f", 0.2426, 0.1239, 0.5823], ["Zn", "4e", 0, 0.9567, 0.25], ["C", "8f", 0.0884, 0.0227, 0.3745], ["C", "8f", 0.0906, 0.1687, 0.9695], ["C", "8f", 0.1228, 0.04, 0.3051], ["C", "8f", 0.1278, 0.3391, 0.9962], ["C", "8f", 0.1599, 0.1317, 0.8318], ["C", "8f", 0.1626, 0.3207, 0.9282], ["C", "8f", 0.2014, 0.4931, 0.4604], ["O", "8f", 0.2036, 0.3291, 0.5466], ["O", "8f", 0.2324, 0.5156, 0.3907], ["Cl", "8f", 0.0323, 0.3286, 0.6269]], "relaxed_in": "r²SCAN+rVV10", "starting_structure": "a measured one from the Crystallography Open Database"}, "ground_state": {"method": "r²SCAN+rVV10", "program": "our DFT code", "energy_above_hull_meV_per_atom": 160, "magnetic_order": "none"}, "notes_on_the_results": {"notes": ["What a shell has below the lowest energy that is counted, as in the 2s bands of N, O and F, is left out, so its count can be short. That limit may run through a band here, so the marks and centres of H 1s may depend on it."]}, "run_times": {"this_property": ["Our DFT code, r²SCAN+rVV10 single point with density of states (74 atoms, 108 k-points, 720-point k-mesh for the density of states): 11 min on 16 vCPUs (AMD EPYC)."]}}